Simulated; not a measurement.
{"formula": "FeGe(BO3)2", "space_group": "P-1", "property": "orbital make-up of the electronic states", "method": {"name": "r²SCAN+U (U = 2.5 eV on Fe), with Löwdin's projections of the states", "program": "our DFT code", "known_error": "In our tests on eleven compounds of Cr to Ni, VASP's U, which acts on other orbitals than our DFT code's, gave the d states 1 to 9 points more of the valence edge, in one made the lowest empty state another band's, and moved the d states' centre up by up to 0.4 eV and the anion's p down by up to 0.6 in the five where those were compared, while another choice of orbitals often changes a share by 10 to 60% of itself."}, "notes": ["Our DFT code projects the states on free atoms' orbitals, made orthogonal by Löwdin's method, and our own script averages over energy, so counts and shares are approximate.", "A shell's centre is the mean energy of the middle 80% of its filled states, over all its element's atoms, and its marks are the means around their 10% and 90% points. Its count includes its share of the bonds, so a formally empty shell has one too.", "What a shell has below the lowest energy that is counted, as in the 2s bands of N, O and F, is left out, so its count can be short.", "Energies are from the valence-band top, and states are counted down to −12 eV, or −17 for Ge 4s. A shell may have gaps between its marks, so its centre is a mean and needn't be a level. Weight in a distant band can pull a mark far out, and the centre too.", "The U lowers the filled states of the shell that it acts on and raises the empty ones, so these figures depend on its size.", "The shares of the highest filled and the lowest empty state are means over any states that are degenerate with them. Those within 0.3 eV can differ, since a flatter band nearby can outweigh that state.", "The rest of the states lies in shells that aren't named, such as most elements' outer s, or in no orbital, as between the atoms. Most metals' empty p shells aren't projected on, so their neighbours' counts and shares take in part of that weight.", "The remaining notes are on the crystal's structure and ground state.", "The crystal's structure is within 0.1 Å of space group R-3.", "In our tests on oxides, the gap in r²SCAN with a U missed measured ones by 0.5 eV on average, and was about as often too wide as too narrow.", "r²SCAN+U can choose the wrong magnetic order, or give one to a crystal that really has none.", "With a U, an order of the d orbitals can distort a crystal far more than it really does."], "caution": "The crystal's structure or ground state is in some doubt; see the notes after the results.", "values": {"filled_shells": {"Fe 3d": {"electrons_per_atom": 6.2, "centre_eV": -3.22, "lower_mark_eV": -5.9, "upper_mark_eV": -0.3}, "Ge 4s": {"electrons_per_atom": 0.6, "centre_eV": -10.3, "lower_mark_eV": -10.9, "upper_mark_eV": -6.4}, "Ge 4p": {"electrons_per_atom": 1.0, "centre_eV": -7.3, "lower_mark_eV": -8.8, "upper_mark_eV": -4.1}, "B 2p": {"electrons_per_atom": 1.0, "centre_eV": -6.49, "lower_mark_eV": -8.6, "upper_mark_eV": -3.6}, "O 2p": {"electrons_per_atom": 5.0, "centre_eV": -4.84, "lower_mark_eV": -8.4, "upper_mark_eV": -2.2}}, "shares_within_0.3_eV_of_the_valence_band_top_percent": {"Fe 3d": 93, "O 2p": 6, "the rest": 1}, "shares_within_0.3_eV_of_the_conduction_band_bottom_percent": {"Fe 3d": 80, "Ge 4s": 6, "O 2p": 5, "B 2p": 3, "the rest": 5}, "shares_of_the_highest_filled_state_percent": {"Fe 3d": 92, "O 2p": 6, "the rest": 1}, "shares_of_the_lowest_empty_state_percent": {"Fe 3d": 84, "Ge 4s": 5, "O 2p": 5, "B 2p": 3, "the rest": 3}}, "structure": {"cell": {"a": 4.593, "b": 4.599, "c": 5.547, "alpha": 90.24, "beta": 114.19, "gamma": 119.76}, "sites": [["Fe", "1a", 0, 0, 0], ["Ge", "1g", 0, 0.5, 0.5], ["B", "2i", 0.48, 0.2399, 0.7214], ["O", "2i", 0.1995, 0.9318, 0.7286], ["O", "2i", 0.2049, 0.7321, 0.273], ["O", "2i", 0.4559, 0.526, 0.727]], "relaxed_in": "r²SCAN+U (U = 2.5 eV on Fe)", "starting_structure": "a calculated one from the Alexandria database"}, "ground_state": {"method": "r²SCAN+U", "program": "our DFT code", "energy_above_hull_meV_per_atom": 0, "magnetic_order": "antiferromagnetic"}, "notes_on_the_results": {"notes": ["The remaining notes are on the crystal's structure and ground state.", "The crystal's relaxation began in space group R-3 with 10 atoms in the primitive cell, and didn't keep that symmetry.", "The electrons with a U may settle in several states, and this is the lowest that a search found in this cell."]}, "run_times": {"this_property": ["Our DFT code, r²SCAN+U single point with density of states (20 atoms, 120 k-points, 1,056-point k-mesh for the density of states, spin-polarised): 96 s on 16 vCPUs (AMD EPYC)."]}}